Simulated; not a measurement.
{"formula": "LiVTe3O12", "space_group": "P2", "property": "spin–orbit splittings at the band edges", "method": {"name": "r²SCAN with spin–orbit coupling", "program": "dft", "known_error": "In our tests on 11 semiconductors with no atom heavier than tellurium, r²SCAN's split-off energies were typically 5% under the measured ones (in Carrier and Wei, arXiv:cond-mat/0403409), while its gaps are usually too narrow, and its spin splittings have had only one test against measurement (Sakano et al., arXiv:1205.3005)."}, "notes": ["The bands, and so the gap, were made self-consistent with spin–orbit coupling, with no atom moved.", "The remaining notes are on the crystal's structure and ground state.", "In our tests on thirteen oxides of pentavalent V, the gap in r²SCAN was from 13% narrower than the measured one to 30% wider, and more often wider."], "structure": {"cell": {"a": 4.803, "b": 8.316, "c": 5.122, "beta": 93.46}, "sites": [["Li", "1a", 0, 0.0007, 0], ["V", "1d", 0.5, 0.0999, 0.5], ["Te", "1a", 0, 0.5942, 0], ["Te", "1b", 0, 0.7842, 0.5], ["Te", "1c", 0.5, 0.2774, 0], ["O", "2e", 0.2082, 0.77, 0.8346], ["O", "2e", 0.2155, 0.6174, 0.3277], ["O", "2e", 0.2423, 0.9455, 0.3808], ["O", "2e", 0.2464, 0.4417, 0.8622], ["O", "2e", 0.2848, 0.1164, 0.8048], ["O", "2e", 0.3004, 0.2549, 0.307]], "relaxed_in": "r²SCAN", "starting_structure": "a calculated one from the Alexandria database"}, "values": {"r²SCAN_gap_without_the_coupling_eV": 2.09, "r²SCAN_gap_with_the_coupling_eV": 2.09, "valence_top_at": "Γ", "conduction_bottom_at": "Γ", "valence_spin_splitting_meV": 0, "valence_spin_splitting_coefficient_α_eV_Å": "under 0.05", "conduction_spin_splitting_meV": 0, "conduction_spin_splitting_coefficient_α_eV_Å": "under 0.05"}, "ground_state": {"method": "r²SCAN", "program": "dft", "energy_above_hull_meV_per_atom": 51, "magnetic_order": "none"}, "notes_on_the_results": {"notes": ["Without the coupling, neither edge is a threefold level that lies clear of the other bands, so no split-off energy is given.", "Spins at the valence edge: the band's two branches lie within 1 meV of each other. Near Γ they have no splitting that is linear in k, or one with a coefficient under 0.05 eV Å. The fit gives about 0.006, which is too small to be resolved here.", "Spins at the conduction edge: the band's two branches lie within 1 meV of each other. Near Γ they have no splitting that is linear in k, or one with a coefficient under 0.05 eV Å. The fit gives about 0.015, which is too small to be resolved here.", "The remaining notes are on the crystal's structure and ground state.", "Another structure of this formula, one from the Materials Project in space group P1, lies 9 meV per atom below the crystal."]}, "run_times": {"this_property": ["r²SCAN+SOC single point with band energies (17 atoms, 48 k-points, with a search for the band edges over many further k-points): 66 s on 16 vCPUs (Intel Xeon)."]}}